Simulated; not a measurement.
{"formula": "Cs5Au4At", "space_group": "I4/m", "property": "electric field gradients and quadrupole couplings", "method": {"name": "r²SCAN", "program": "dft", "known_error": "These runs use's own PAW data, which differ from the ground state's."}, "notes": ["The gradients are for atoms at rest. Vzz is the tensor's principal value of largest size. A coupling is the size of eQVzz/h, for the isotope's tabulated quadrupole moment Q (Stone, IAEA, INDC(NDS)-0833, 2021). A site's number counts its element's sites in the structure's order.", "Spin–orbit coupling is left out, which can move the gradients at and beside Au and At. In our tests it moved some heavy elements' by next to nothing, and Bi's in Bi₂Se₃ by over half.", "We haven't compared a gradient at At with measurement, so the known error doesn't cover it.", "The remaining notes are on the crystal's structure and ground state.", "Nearly all the compounds of At from which the hull is built are copies of like elements' compounds, so a missing competing phase is likelier than usual.", "Spin–orbit coupling, left out unless a result names it, is strong in At. In our r²SCAN tests it raised four astatides' formation energies by 0.2 eV per At atom, lowered KAtF₄'s by as much, and narrowed the astatides' gaps by up to 0.9 eV.", "In an intermetallic compound, boride, carbide or silicide of a transition metal, the gap in r²SCAN can be too wide as well as too narrow.", "With spin–orbit coupling a gap in r²SCAN is usually too narrow, so it needn't be nearer the real one than the gap without."], "values": {"sites": {"Cs1": {"Vzz_1e21_V_per_m2": -4.81, "asymmetry": 0.0, "isotope": "133Cs", "quadrupole_coupling_size_MHz": 0.399, "highest_NQR_line_MHz": 0.085}, "Cs2": {"Vzz_1e21_V_per_m2": -1.6, "asymmetry": 0.57, "isotope": "133Cs", "quadrupole_coupling_size_MHz": 0.133, "highest_NQR_line_MHz": 0.028}, "Au": {"Vzz_1e21_V_per_m2": 0.74, "asymmetry": 0.42, "Vzz_axis": "at right angles to c", "isotope": "197Au", "quadrupole_coupling_size_MHz": 9.85, "highest_NQR_line_MHz": 5.07}, "At": {"Vzz_1e21_V_per_m2": -5.11, "asymmetry": 0.0}}}, "structure": {"cell": {"a": 11.723, "c": 7.478}, "sites": [["Cs", "2a", 0, 0, 0], ["Cs", "8h", 0.1858, 0.3938, 0], ["Au", "8h", 0.1064, 0.6993, 0], ["At", "2b", 0, 0, 0.5]], "relaxed_in": "r²SCAN", "starting_structure": "a guess, made by putting other elements into another crystal's structure, with its cell estimated from like compounds, by learned potentials and a fit to DFT's volumes"}, "ground_state": {"method": "r²SCAN", "program": "dft", "energy_above_hull_meV_per_atom": 63, "magnetic_order": "none"}, "notes_on_the_results": {"notes": ["By Löwdin's projections in the DFT code, Au's d orbitals hold 9.85 electrons, and dxy + dx²−y² − (dxz + dyz)/2 − dz² is +0.01, with z along the axis of Vzz. These counts move charge from anions to cations, so they compare only between sites with like neighbours, and to about 0.03 electron. A positive imbalance makes Vzz more positive, but uneven p orbitals, which aren't counted, often outweigh it.", "The gradient at Au is less sure than the known error says. Those of linear gold(I) were 11 to 38% too small, and those of square-planar gold(III) up to 1.9 mm/s off, most of all where the measured one is near zero."]}, "run_times": {"this_property": ["r²SCAN single point with electric field gradients (10 atoms, 96 k-points): 32 s on 4 vCPUs (Intel Xeon).", "r²SCAN single point (10 atoms, 96 k-points): 40 s on 4 vCPUs (Intel Xeon).", "Together these used 4.8 vCPU-minutes."]}}